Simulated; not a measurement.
{"formula": "SrRuO3", "space_group": "Pnma", "property": "dilute substitutional solute", "of": {"solute": "Mn"}, "method": {"name": "r²SCAN supercell, relaxed in a fixed cell and corrected for its strain", "program": "dft", "known_error": "In pure non-magnetic metals, plain r²SCAN missed 22 measured heats of solution by 0.13 eV on average and up to 0.5, 32 changes of volume by 0.6 Å³ and up to 3.8, with transition metals' the worst, and 18 bindings with a vacancy by 0.07 eV and up to 0.2, and all three heats at saturation were 0.3 to 0.7 eV too high; no compound was checked; no magnet was checked in this functional."}, "notes": ["Those differ slightly, which adds to the error of any difference between the runs, and can by itself fail a check.", "One atom of Mn took the place of one of Ru or Sr or O in a ferromagnetic supercell of 80 atoms that repeats every 11.1 Å, and the atoms were relaxed in the fixed cell. Each of four unlike sites was calculated.", "No site between the atoms was calculated. Each relaxation kept its starting symmetry, so a lower form with less would have been missed. Zero-point motion and the entropy of vibrations are left out.", "An element's sites are numbered in the order in which the structure lists them.", "The remaining notes are on the crystal's structure and ground state.", "Without a U, r²SCAN can turn an insulating oxide or halide with moments into a metal.", "r²SCAN can give a metal moments that are too large, or that the real one lacks, and can choose the wrong order."], "caution": "The crystal's structure or ground state is in some doubt; see the notes after the results.", "values": {"replaces": "Ru", "heat_of_solution_from_its_element_eV": -3.95, "chemical_potential_of_the_replaced_atom_for_that_heat_from_its_element_eV": -1.27, "heat_of_solution_at_saturation_eV": 0.21, "change_of_volume_Å3_per_solute_atom": -0.8, "solute_moment_μB": -3.4}, "structure": {"cell": {"a": 5.544, "b": 7.846, "c": 5.579}, "sites": [["Sr", "4c", 0.0231, 0.25, 0.4966], ["Ru", "4a", 0, 0, 0], ["O", "4c", 0.4957, 0.25, 0.5564], ["O", "8d", 0.2208, 0.5294, 0.721]], "relaxed_in": "r²SCAN", "starting_structure": "a calculated one from the Materials Project"}, "ground_state": {"method": "r²SCAN", "program": "dft", "energy_above_hull_meV_per_atom": 0, "magnetic_order": "ferromagnetic"}, "notes_on_the_results": {"notes": ["Its heat of solution on Ru is −3.95 eV, counted from antiferromagnetic δ-Mn (space group Im-3m, lower in r²SCAN than its usual form), so dissolving it gives off heat. That is for the growth of the host that favours the solute most, with a chemical potential, counted from the element at 0 K, of −1.27 eV for Ru, in equilibrium with solid Sr₅Ru₄O₁₅ (structure by analogy). It would be −1.59 eV on Sr, 3.75 eV on O1 and 4.09 eV on O2, in the growth that favours each. So those differences aren't site preferences. In a growth in which the host is poorest in Ru, the Mn prefers the site of Ru to that of Sr by 2.36 eV. In a growth in which the host is poorest in Sr, the Mn prefers the site of Ru to that of Sr by 2.36 eV. In a growth in which the host is poorest in O, the Mn prefers the site of Ru to that of Sr by 2.31 eV. At saturation the heat on Ru is 0.21 eV, with chemical potentials, counted from the elements at 0 K, of −2.90 eV for Mn and 0.00 eV for Ru, in equilibrium with solid SrMnO₃ from the Materials Project. The higher that is, the less dissolves.", "Relaxing moves the nearest atoms: 6 O by 0.02 Å outwards on average. By the cell's stress and the host's bulk modulus, each atom of Mn would shrink the crystal by 0.8 Å³, or 6% of a mean atom's volume. The Mn has a moment of 3.40 μB, against the host's. It changes the crystal's net moment by −5.00 μB.", "The remaining notes are on the crystal's structure and ground state.", "The ground state leaves out spin–orbit coupling, which is strong on Ru, and can change or remove the moments, and with them the order and any gap."]}, "run_times": {"this_property": ["Choice of a supercell: 3 s on 16 vCPUs (AMD EPYC).", "r²SCAN single point (20 atoms, 576 k-points, spin-polarised): 87 s on 4 vCPUs (Intel Xeon 6975P-C).", "r²SCAN single point, 13 runs (spin-polarised): from 32 s (20 atoms, 576 k-points) to 9.3 min (80 atoms, 144 k-points) on 16 vCPUs (AMD EPYC), summing to 36 min.", "r²SCAN single point (80 atoms, 144 k-points, spin-polarised): 7.9 min on 32 vCPUs (AMD EPYC).", "r²SCAN relaxation in a fixed cell, 7 runs (80 atoms, 16 k-points, spin-polarised): from 93 s (4 steps) to 3.9 min (14 steps) on 16 vCPUs (AMD EPYC), summing to 17 min.", "r²SCAN relaxation in a fixed cell, with its SCF unconverged, 2 runs (80 atoms, 16 k-points, spin-polarised): 15 to 20 min each on 16 vCPUs (AMD EPYC).", "r²SCAN relaxation in a fixed cell, 2 runs (80 atoms, 16 k-points, spin-polarised): 2.2 h (22 steps) and 3.2 h (24 steps) on 32 vCPUs (AMD EPYC).", "Together these used 200 vCPU-hours.", "Its runs, timed or not, include those on the perfect crystal, but not any shared ones behind its elements' energies and its competing phases."]}}